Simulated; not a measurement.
{"formula": "Cu2MnGeTe4", "space_group": "I-42m", "property": "dielectric response", "method": {"name": "r²SCAN+U+rVV10 (U = 1.7 eV on Mn) finite displacements for the vibrations and the Born charges, by forces and Berry phases, and PBEsol+U (U = 3.9 eV on Mn) perturbation theory for the electronic permittivity, at 0 K, in its magnetic order and averaged over that order's domains", "program": "dft", "known_error": "In our tests on magnetic insulators, nearly all with a U, PBEsol's electronic permittivity on its own structures was typically 17% above the measured one (17 crystals, whose mean errors ran from 5 to 40%), and in CrN, where it stood in as it does here, both permittivities were about 35% above those of one measured film."}, "notes": ["The remaining notes are on the crystal's structure and ground state.", "The ground state's band edges weren't searched for again with spin–orbit coupling, so its gap with that may be too wide. The ground state's two gaps alone don't show whether spin–orbit coupling has inverted the bands.", "r²SCAN+rVV10 can choose the wrong magnetic order, or give one to a crystal that really has none."], "caution": "Some of these results are doubtful; see the notes after them.", "values": {"static_permittivity": null, "electronic_permittivity": null, "ionic_permittivity": null, "refractive_index": null, "principal_refractive_indices": null, "birefringence": null, "reflectance_below_the_gap": null, "electronic_polarisability_Å3_per_formula_unit": null, "static_permittivity_tensor": null, "electronic_permittivity_tensor": null, "born_charges_e": null, "infrared_active_frequencies_cm-1": null, "permittivity_that_each_adds": null, "other_optical_frequencies_cm-1": null, "highest_polar_longitudinal_frequency_cm-1": null}, "structure": {"cell": {"a": 6.079, "c": 11.873}, "sites": [["Cu", "4d", 0, 0.5, 0.25], ["Mn", "2a", 0, 0, 0], ["Ge", "2b", 0, 0, 0.5], ["Te", "8i", 0.2433, 0.2433, 0.3658]], "relaxed_in": "r²SCAN+rVV10", "starting_structure": "a calculated one from the Materials Project"}, "ground_state": {"method": "r²SCAN+rVV10", "program": "dft", "energy_above_hull_meV_per_atom": 26, "magnetic_order": "antiferromagnetic"}, "notes_on_the_results": {"notes": ["In r²SCAN+rVV10 the gap is under 0.3 eV, so the crystal was relaxed again in r²SCAN+U+rVV10, with a U of 1.7 eV on Mn. These results are for that crystal, and the structure that is given is the one from which it began. The new cell is 0.8% larger, and its gap on the k-mesh is 0.36 eV.", "The numbers that follow are only as calculated, and are too unsure to count as results. In PBEsol+U the least direct gap is only 0.11 eV, under our limit of 0.3 eV, below which the response to a field may not be converged. The response to a field didn't converge with the k-points. The DFT code puts the error of ε∞ at 11.", "Perturbation theory here doesn't take r²SCAN with spin, so the electronic permittivity is PBEsol+U's, on the same structure. HSE06 gave no electronic permittivity. The response to a field didn't converge with the k-points of our usual mesh, and no finer one was run. So PBEsol stood in for HSE06, with a U of 3.9 eV on Mn. In our tests PBEsol+U's value was 8 to 34% above HSE06's in seven magnets, and 81% in one with a narrow gap, so it doesn't compare well with another crystal's in HSE06.", "Electronic permittivity ε∞, with the ions held: 17.34 in the plane of a and b and 21.53 along c, with a mean of 18.74. Well below the gap and above the vibrations, the mean gives a refractive index of 4.329, and the birefringence is 0.476, with the higher index for a field along c.", "Born charges in e, as means over directions: Cu +0.70 (principal values +0.44, +0.83 and +0.83), Mn +1.96 (principal values +1.52, +2.19 and +2.19), Ge +2.22 (principal values +2.07, +2.07 and +2.51), Te −1.39 (principal values −2.24, −1.03 and −0.91).", "Static permittivity, with the ions free and the cell held: 18.9 in the plane of a and b and 22.4 along c, with a mean of 20.1. Of the 1.37 that the ions add to the mean permittivity, 0.64 comes from the vibration at 187 cm⁻¹ (kinetic energy 65% Mn and 31% Te), 0.28 from that at 210 cm⁻¹ (70% Ge and 30% Te) and 0.22 from that at 225 cm⁻¹ (70% Ge and 21% Te). The lowest vibration that adds 0.1 or more is at 178 cm⁻¹ (61% Cu and 39% Te), and adds 0.11. The polar vibrations' mean frequency, weighted by what each adds and taken over inverse squares, is 196 cm⁻¹. That leaves out those under 178 cm⁻¹, which together add only 0.06.", "Optical vibrations at Γ, without the longitudinal shift, in cm⁻¹: 46* (×2), 64, 75* (×2), 77*, 127, 137, 141, 147*, 157* (×2), 176, 178* (×2), 187* (×2), 198*, 210* (×2), 225*. Those marked * are infrared-active. The lowest optical vibration's kinetic energy is 61% Te, 21% Cu and 14% Mn, and the highest one's 70% Ge and 21% Te. With the field that a long polar wave brings, the highest frequency in any direction is 229 cm⁻¹.", "Spin–orbit coupling may invert the bands, and these values, which leave it out, could then be far off.", "A comparison in PBEsol, with a U of 3.9 eV on Mn, without dispersion forces, on the crystal relaxed again, gave no result. In PBEsol+U the gap is only 0.09 eV, under our limit of 0.1 eV, below which the response to a field may not be converged. That relaxation, and any run in PBEsol with phonons or Berry phases, count in this record's times, but not in its values.", "The remaining notes are on the crystal's structure and ground state.", "Calculated moments can open a gap as narrow as this crystal's in one that is really a metal, as r²SCAN's do in TaSe₂, though a real gap may also be wider."]}, "run_times": {"this_property": ["r²SCAN+U+rVV10 single point, 4 runs (16 atoms, spin-polarised): from 10 s (24 k-points) to 35 s (120 k-points) on 16 vCPUs (AMD EPYC), summing to 83 s.", "r²SCAN+U+rVV10 single point, 2 runs (16 atoms, 15 k-points, spin-polarised, light settings): 17 to 21 s each on 4 vCPUs (AMD EPYC).", "r²SCAN+U+rVV10 search for the lowest filling of the orbitals, 2 runs (16 atoms, 9 k-points, spin-polarised, light settings): 35 to 50 s each on 4 vCPUs (AMD EPYC).", "r²SCAN+U+rVV10 relaxation (16 atoms, 60 k-points, spin-polarised, 5 steps): 30 s on 16 vCPUs (AMD EPYC).", "r²SCAN+U+rVV10 single point with band energies, 2 runs (16 atoms, 98 k-points, spin-polarised): 42 s (bands at 12 k-points) and 84 s (bands at 102 k-points) on 16 vCPUs (AMD EPYC).", "r²SCAN+U+rVV10 finite-difference Γ-point phonons with their ground state (16 atoms, 98 k-points, spin-polarised): 27 min on 16 vCPUs (AMD EPYC).", "r²SCAN+U+rVV10 single point with Berry-phase polarisation, 25 runs (16 atoms, 6×6×6 k-mesh, spin-polarised): 1.7 to 2.8 min each on 16 vCPUs (AMD EPYC), summing to 59 min.", "HSE06 single point (16 atoms, 25 k-points, spin-polarised): 16 min on 16 vCPUs (AMD EPYC).", "HSE06 DFPT permittivity and Born charges with their ground state (16 atoms, 25 k-points, spin-polarised): 82 min on 32 vCPUs (AMD EPYC).", "PBEsol+U single point, 6 runs (16 atoms, spin-polarised): from 13 s (15 k-points, light settings) to 33 s (24 k-points) on 4 vCPUs (AMD EPYC), summing to 1.8 min.", "PBEsol+U single point, 2 runs (16 atoms, spin-polarised): 23 s (98 k-points) and 48 s (240 k-points) on 16 vCPUs (AMD EPYC).", "PBEsol+U search for the lowest filling of the orbitals, 3 runs (16 atoms, 9 k-points, spin-polarised, light settings): 18 to 19 s each on 4 vCPUs (AMD EPYC), summing to 55 s.", "PBEsol+U single point with band energies, 5 runs (16 atoms, spin-polarised): from 21 s (98 k-points, bands at 5 k-points) to 2.1 min (240 k-points, bands at 154 k-points) on 16 vCPUs (AMD EPYC), summing to 5.2 min.", "PBEsol+U DFPT permittivity and Born charges with their ground state, 2 runs (16 atoms, spin-polarised): 54 min (98 k-points) and 2.5 h (400 k-points) on 32 vCPUs (Intel Xeon).", "PBEsol+U relaxation, 2 runs (16 atoms, spin-polarised): 25 s (98 k-points, 2 steps) and 28 s (60 k-points, 5 steps) on 16 vCPUs (AMD EPYC).", "Together these used 184 vCPU-hours."]}}